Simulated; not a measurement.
{"material": "amorphous Si₆₈Al₁₈P₁₄ oxide", "nominal_atomic_percent": {"Al": 6.04, "O": 66.44, "P": 4.7, "Si": 22.82}, "how_its_cells_were_made": "The learned potential PET-MAD-S 1.6 cooled 6 melts of about 100 atoms (starting temperature 4200 to 4500 K) at 92 to 99 K/ps, with its pressure corrected to DFT's, to 45% of their starting temperature, and then to 300 K in a few ps. VASP, in r²SCAN+rVV10 without spin, then relaxed each glass's atoms and volume at 0 K. Springs kept the hot anions from pairing. So fast a quench leaves more disorder than a real glass has, and the composition may really crystallise or unmix.", "cell": "Number 6 of 6. One cell's values scatter about the glass's.", "atoms_in_the_cell": {"Al": 6, "O": 65, "P": 4, "Si": 23}, "structure": {"method": "A learned potential's quench, last relaxed in r²SCAN+rVV10 by our DFT code.", "cubic_cell_side_angstrom": 11.065, "positions_angstrom": {"Al": [[6.16, 9.02, 2.0], [4.49, 4.34, 7.58], [10.21, 1.94, 0.98], [2.68, 3.72, 5.49], [7.32, 7.36, 4.7], [1.06, 7.28, 1.34]], "O": [[3.82, 0.2, 3.46], [1.39, 7.43, 4.61], [10.32, 9.04, 10.0], [8.58, 1.52, 1.44], [10.82, 3.05, 2.68], [1.56, 3.37, 0.44], [8.46, 10.84, 5.55], [10.91, 9.67, 4.73], [4.71, 3.88, 5.89], [7.97, 8.37, 10.3], [10.13, 1.64, 10.28], [6.24, 6.45, 9.8], [7.26, 10.26, 1.54], [10.99, 8.19, 6.84], [5.68, 8.55, 8.25], [7.32, 3.7, 10.72], [1.1, 7.48, 9.03], [0.65, 1.07, 1.27], [5.46, 1.85, 10.39], [0.89, 3.57, 4.96], [4.36, 9.3, 2.11], [1.37, 0.55, 7.12], [5.03, 2.54, 3.68], [5.9, 10.35, 5.68], [6.46, 1.78, 5.85], [8.15, 4.13, 2.13], [8.38, 5.99, 0.24], [2.96, 2.04, 5.14], [3.2, 1.16, 0.47], [8.47, 10.73, 9.81], [9.65, 6.66, 8.07], [0.54, 5.89, 0.49], [4.46, 6.01, 7.91], [9.99, 3.87, 0.32], [11.05, 8.05, 2.51], [2.38, 6.67, 2.46], [5.68, 3.59, 8.54], [0.53, 5.38, 3.39], [0.8, 5.58, 7.11], [4.68, 10.47, 10.08], [5.87, 7.51, 5.72], [10.62, 1.13, 5.35], [3.93, 9.03, 4.57], [0.2, 2.91, 7.35], [7.74, 1.94, 8.91], [3.47, 9.98, 7.78], [6.38, 7.57, 1.12], [7.03, 0.71, 3.6], [7.86, 6.21, 3.61], [6.5, 8.72, 3.74], [8.71, 9.1, 8.02], [9.86, 0.77, 7.84], [9.6, 4.33, 4.41], [2.65, 3.89, 7.34], [2.01, 9.58, 3.17], [1.5, 8.57, 0.31], [0.74, 4.44, 9.38], [8.61, 7.83, 5.7], [7.05, 3.95, 4.57], [3.16, 1.21, 8.96], [2.63, 2.41, 2.58], [3.89, 7.95, 9.65], [9.43, 10.94, 3.14], [2.78, 5.31, 4.6], [1.45, 10.21, 9.33]], "P": [[11.0, 3.94, 3.85], [1.85, 6.17, 3.79], [8.89, 9.3, 9.54], [3.52, 9.78, 3.27]], "Si": [[4.15, 0.94, 10.25], [0.92, 8.83, 9.94], [8.15, 4.65, 3.64], [5.82, 3.03, 5.01], [6.99, 0.39, 5.19], [9.37, 7.95, 7.05], [9.09, 1.12, 9.23], [5.5, 8.91, 5.08], [11.05, 1.36, 6.91], [8.05, 0.33, 2.35], [0.68, 8.71, 3.76], [8.43, 4.41, 0.57], [7.21, 7.05, 10.95], [9.85, 10.92, 4.68], [0.23, 6.9, 7.82], [1.97, 1.95, 1.17], [5.09, 7.1, 8.86], [3.58, 1.8, 3.71], [6.55, 2.79, 9.62], [0.47, 4.43, 10.97], [4.42, 9.34, 8.95], [1.09, 4.15, 7.85], [2.33, 11.05, 8.26]]}}, "density": {"method": "The volume that VASP's r²SCAN+rVV10 gave after the learned potential's quench.", "known_error": "It was 4% from the measured density (root mean square) in 45 oxide glasses and dense films.", "g_per_cm3": 2.42}, "thermal_conductivity": {"method": "Calculated by the harmonic theory of Allen and Feldman, in r²SCAN+rVV10 without spin, by our plane-wave PAW DFT code. That relaxed the cell's atoms again at its volume, to 0.003 eV/Å, and found its force constants by perturbation theory, at 500 eV and Γ. They were interpolated to 4×4×4 wavevectors, with the long-ranged forces of the Born charges. A mode's diffusivity sums its couplings to the others by the heat flux, and we gave that sum's delta function a Gaussian's standard deviation of 1.5 meV, which is four spacings of the lower half of the modes. The modes have Bose–Einstein statistics, and the structure is frozen at every temperature. Anharmonicity, the long free paths of sound waves, any electrons' heat and a film's interfaces are left out.", "known_error": "It usually reads low, and it failed its check on films. For about 55 bulk oxide glasses at room temperature, it gave a median 0.8 of the measured value, and 0.65 to 1.1 for eight in ten. About a quarter of those were measured as diffusivities, which we multiplied by our own heat capacities. For 19 oxide and nitride films the median was 0.8 too, but that range was 0.5 to 1.6, and it predicted the changes between one laboratory's films no better than assuming none. In–Zn and In–Ga–Zn oxides read 0.45 to 0.75, and no oxide of Hf or Zr could be checked. Other temperatures are nearly unchecked, and the cold values can be much lower still, as Si₃N₄'s was at 100 K.", "at_300_k_w_per_m_k": 0.896, "along_x_y_and_z_at_300_k_w_per_m_k": [0.966, 0.988, 0.734], "by_temperature_w_per_m_k": {"100 K": 0.435, "150 K": 0.612, "200 K": 0.737, "250 K": 0.827, "300 K": 0.896, "400 K": 0.99, "500 K": 1.05, "600 K": 1.09}}, "dielectric_response": {"method": "Perturbation theory in r²SCAN+rVV10 by our DFT code, on a shifted 2×2×2 mesh, with the ions' part from the harmonic modes at Γ. One soft mode can dominate that part in a cell.", "known_error": "These weren't themselves checked against measurements. In 356 oxide cells both constants were a median 2% above those of a method in VASP, whose static constant erred by about 25% against measured oxides. That one was 1.6 to 1.8 times too high for five of nine films with much La or Zr, and only 0.4 to 0.6 of the four highest measured constants, those of Nb₂O₅, SrTa₂O₆, LaLuO₃ and a bismuth borate.", "electronic_dielectric_constant": 2.27, "static_dielectric_constant": 4.31, "mean_born_charges_e": {"Al": 2.76, "O": -1.6, "P": 3.54, "Si": 3.18}}, "run_times": ["r²SCAN+rVV10 relaxation, perturbation theory with a field and Allen–Feldman sums in our DFT code (98 atoms): 314 s on 16 vCPUs (AMD EPYC)."]}